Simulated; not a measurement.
{"formula": "C31H26N2O4S2", "space_group": "P1", "property": "orbital make-up of the electronic states", "method": {"name": "r²SCAN+rVV10, with Löwdin's projections of the states", "program": "our DFT code", "known_error": "In our tests on 61 crystals, our DFT code and VASP agreed within 0.05 eV on a centre and 1 point on a share nine times in ten, but another choice of orbitals often changes a share by 10 to 60% of itself, and typically moves a centre by 0.1 eV, or by 0.3 for an early metal's d and 0.7 for a metal's p."}, "notes": ["Our DFT code projects the states on free atoms' orbitals, made orthogonal by Löwdin's method, and our own script averages over energy, so counts and shares are approximate.", "A shell's centre is the mean energy of the middle 80% of its filled states, over all its element's atoms, and its marks are the means around their 10% and 90% points. Its count includes its share of the bonds, so a formally empty shell has one too.", "Energies are from the valence-band top, and states are counted down to −12 eV. A shell may have gaps between its marks, so its centre is a mean and needn't be a level. Weight in a distant band can pull a mark far out, and the centre too.", "The shares of the highest filled and the lowest empty state are means over any states that are degenerate with them. Those within 0.3 eV can differ, since a flatter band nearby can outweigh that state.", "The rest of the states lies in shells that aren't named, such as most elements' outer s, or in no orbital, as between the atoms."], "caution": "Some of these results are doubtful; see the notes after them.", "structure": {"cell": {"a": 7.138, "b": 8.367, "c": 10.429, "alpha": 77.95, "beta": 87.24, "gamma": 88.21}, "sites": [["C", "1a", 0, 0, 0], ["C", "1a", 0.006, 0.8491, 0.0911], ["C", "1a", 0.0272, 0.5384, 0.7857], ["C", "1a", 0.0971, 0.3438, 0.6881], ["C", "1a", 0.1509, 0.3693, 0.4421], ["C", "1a", 0.1722, 0.1154, 0.5724], ["C", "1a", 0.2005, 0.4982, 0.7023], ["C", "1a", 0.2235, 0.2539, 0.3595], ["C", "1a", 0.2349, 0.1034, 0.4366], ["C", "1a", 0.3538, 0.1373, 0.1617], ["C", "1a", 0.3655, 0.987, 0.2392], ["C", "1a", 0.3793, 0.7403, 0.8995], ["C", "1a", 0.4133, 0.1235, 0.0254], ["C", "1a", 0.4366, 0.8706, 0.1575], ["C", "1a", 0.4905, 0.8909, 0.9133], ["C", "1a", 0.5554, 0.6856, 0.8262], ["C", "1a", 0.5762, 0.3967, 0.5045], ["C", "1a", 0.5798, 0.247, 0.5972], ["C", "1a", 0.6475, 0.4047, 0.3792], ["C", "1a", 0.6559, 0.1087, 0.5629], ["C", "1a", 0.6736, 0.7961, 0.891], ["C", "1a", 0.7251, 0.2631, 0.3401], ["C", "1a", 0.732, 0.1107, 0.4339], ["C", "1a", 0.7905, 0.2692, 0.211], ["C", "1a", 0.8079, 0.9688, 0.3962], ["C", "1a", 0.8199, 0.8122, 0.4961], ["C", "1a", 0.8609, 0.1294, 0.171], ["C", "1a", 0.8693, 0.9764, 0.2644], ["C", "1a", 0.9105, 0.4274, 0.7201], ["C", "1a", 0.9287, 0.1363, 0.0396], ["C", "1a", 0.943, 0.8375, 0.2187], ["H", "1a", -0.0167, 0.6662, 0.7727], ["H", "1a", 0.0443, 0.4885, 0.8901], ["H", "1a", 0.0516, 0.0065, 0.8995], ["H", "1a", 0.0612, 0.7407, 0.0597], ["H", "1a", 0.1319, 0.243, 0.7687], ["H", "1a", 0.2113, 0.5865, 0.6094], ["H", "1a", 0.2498, 0.7645, 0.8473], ["H", "1a", 0.3351, 0.4786, 0.7482], ["H", "1a", 0.3562, 0.6576, 0.9941], ["H", "1a", 0.4664, 0.9916, 0.8301], ["H", "1a", 0.5152, 0.5053, 0.5326], ["H", "1a", 0.5219, 0.2422, 0.6961], ["H", "1a", 0.549, 0.73, 0.7203], ["H", "1a", 0.5908, 0.5554, 0.8464], ["H", "1a", 0.6418, 0.5184, 0.3072], ["H", "1a", 0.6561, -0.0051, 0.6348], ["H", "1a", 0.6822, 0.7558, 0.5149], ["H", "1a", 0.7246, 0.7288, 0.9842], ["H", "1a", 0.7883, 0.8647, 0.8343], ["H", "1a", 0.7852, 0.3848, 0.1406], ["H", "1a", 0.8024, 0.3513, 0.7779], ["H", "1a", 0.8656, 0.8339, 0.5893], ["H", "1a", 0.8507, 0.4972, 0.6308], ["H", "1a", 0.9179, 0.724, 0.4656], ["H", "1a", 0.9225, 0.2533, 0.9716], ["H", "1a", 0.9517, 0.72, 0.2852], ["O", "1a", 0.1187, 0.5142, 0.4057], ["O", "1a", 0.1628, 0.0042, 0.6681], ["O", "1a", 0.4203, 0.2334, 0.9288], ["O", "1a", 0.4702, 0.726, 0.1947], ["N", "1a", 0.1265, 0.2787, 0.57], ["N", "1a", 0.4591, 0.9599, 0.0291], ["S", "1a", 0.2823, 0.3258, 0.1939], ["S", "1a", 0.3097, 0.9155, 0.405]], "relaxed_in": "r²SCAN+rVV10", "starting_structure": "a measured one from the Crystallography Open Database"}, "values": {"filled_shells": {"C 2p": {"electrons_per_atom": 2.7, "centre_eV": -5.33, "lower_mark_eV": -9.4, "upper_mark_eV": -2.1}, "H 1s": {"electrons_per_atom": 0.7, "centre_eV": -5.73, "lower_mark_eV": -9.6, "upper_mark_eV": -3.0}, "O 2p": {"electrons_per_atom": 4.5, "centre_eV": -4.46, "lower_mark_eV": -7.5, "upper_mark_eV": -1.9}, "N 2p": {"electrons_per_atom": 3.0, "centre_eV": -5.52, "lower_mark_eV": -10.5, "upper_mark_eV": -1.7}, "S 3p": {"electrons_per_atom": 3.7, "centre_eV": -4.19, "lower_mark_eV": -7.7, "upper_mark_eV": -0.2}}, "shares_within_0.3_eV_of_the_valence_band_top_percent": {"C 2p": 54, "S 3p": 38, "N 2p": 5, "H 1s": 1, "O 2p": 1, "the rest": 1}, "shares_within_0.3_eV_of_the_conduction_band_bottom_percent": {"C 2p": 72, "O 2p": 25, "the rest": 3}, "shares_of_the_highest_filled_state_percent": {"S 3p": 54, "C 2p": 36, "N 2p": 6, "O 2p": 1, "H 1s": 1, "the rest": 2}, "shares_of_the_lowest_empty_state_percent": {"C 2p": 70, "O 2p": 26, "the rest": 3}}, "ground_state": {"method": "r²SCAN+rVV10", "program": "our DFT code", "energy_above_hull_meV_per_atom": 215, "magnetic_order": "none"}, "notes_on_the_results": {"notes": ["What a shell has below the lowest energy that is counted, as in the 2s bands of N, O and F, is left out, so its count can be short. That limit may run through a band here, so the marks and centres of N 2p may depend on it.", "The remaining notes are on the crystal's structure and ground state.", "The crystal's relaxation moved far from the starting structure.", "In our tests on crystals of molecules, so narrow a gap in r²SCAN+rVV10 was typically 25 to 40% narrower than HSE06's, which may itself be too narrow."]}, "run_times": {"this_property": ["Our DFT code, r²SCAN+rVV10 single point with density of states (65 atoms, 36 k-points, 336-point k-mesh for the density of states): 6.1 min on 16 vCPUs (AMD EPYC)."]}}